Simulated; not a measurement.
{"formula": "TaW2Fe9", "space_group": "R-3m", "property": "magnetic ground state among collinear orders", "method": {"name": "r²SCAN", "program": "dft", "known_error": "On metals of V to Ni other than oxides and halides in our tests, it told rightly whether a magnet has a net moment or is an antiferromagnet in 82 of 96, made strong magnets' net moments 14% too large on average, and gave moments to 13 of 22 that have no magnetic order. Its competing phases and elements may have used any of our builds. Put on one zero, their energies agreed within 0.13 meV per atom in nine of ten, but about one magnetic run in fifty ended in another state."}, "notes": ["The moments are spins alone, and a site's is that within a sphere whose radius is about 0.4 of its atom's shortest bond.", "A label such as Fe1 counts that element's sites, in the structure's order.", "The values with spin–orbit coupling rest on a further run, with no atom moved and the spins started along c. All the others leave it out.", "The polarisation is averaged over about 0.1 eV.", "Moments that are too large can reverse the polarisation's sign, as they do in iron.", "r²SCAN puts the magnetic metals Cr, Fe and Co too low in energy beside many of their compounds, so one that has been made can seem unstable, most of all where that element is among its competing phases.", "In our tests r²SCAN made most magnetic metals' net moments too large, a few by over half. A weak moment can be several times too large, and even a large one may not be real."], "caution": "Some of these results are doubtful; see the notes after them.", "values": {"magnetic_order": "ferrimagnetic", "kind_of_order_is_decided_in_this_method": true, "net_moment_μB_per_formula_unit": 20.61, "magnetisation_T": 1.56, "site_moments_μB": {"Ta": -0.5, "W": -0.08, "Fe1": 2.44, "Fe2": 2.52, "Fe3": 2.51}, "spin_polarisation_at_fermi_level_percent": 5, "with_spin_orbit": {"sizes_of_spin_moments_μB": {"Ta": 0.49, "Fe": 2.51}, "net_spin_moment_μB_per_formula_unit": 20.63}, "without_it_on_the_same_k_points": {"sizes_of_spin_moments_μB": {"Ta": 0.49, "Fe": 2.51}, "net_spin_moment_μB_per_formula_unit": 20.71}, "list_of_orders": [{"order": "parallel spins on Fe1, Fe2 and Fe3 with Ta opposed", "energy_meV_per_magnetic_atom": 0}, {"order": "spins opposed in half of the Fe1–Fe3 pairs at 2.37 Å, none of the Fe2–Fe3 pairs at 2.42 Å, none at 2.45 Å and half of the Fe1–Fe2 pairs at 3.94 Å", "energy_meV_per_magnetic_atom": 14.3}, {"order": "spins opposed in none of the Fe1–Fe3 pairs at 2.37 Å, none of the Fe2–Fe3 pairs at 2.42 Å, all at 2.45 Å and all of the Fe1–Fe2 pairs at 3.94 Å", "energy_meV_per_magnetic_atom": 93}]}, "structure": {"cell": {"a": 4.763, "c": 23.577}, "sites": [["Ta", "3a", 0, 0, 0], ["W", "6c", 0, 0, 0.1472], ["Fe", "3b", 0, 0, 0.5], ["Fe", "6c", 0, 0, 0.3329], ["Fe", "18h", 0.1653, 0.8347, 0.2483]], "relaxed_in": "r²SCAN", "starting_structure": "a calculated one from the Alexandria database"}, "ground_state": {"method": "r²SCAN", "program": "dft", "energy_above_hull_meV_per_atom": 198}, "notes_on_the_results": {"notes": ["By their coarse meshes of k-points, the list's energies can be several meV off.", "This is the lowest state found from 16 collinear starts. The list's distances and energies, per Fe, are from rougher runs with fewer k-points, on the structure relaxed from parallel spins. With the two compared states relaxed and with the full k-points, the best other state whose large spins aren't parallel lies 11.3 meV per Fe higher. The list leaves out further states, from +98 up."]}}